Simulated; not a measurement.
{"formula": "LaPt2Cu", "space_group": "R-3m", "property": "relaxed structure and formation energy", "method": {"name": "r²SCAN", "program": "our DFT code", "known_error": "On alloys and other crystals with few anions or none in our tests, it missed measured formation enthalpies by 0.05 eV per atom and volumes by 1.5% on average. Its competing phases and elements may have used any of our builds. Put on one zero, their energies agreed within 0.13 meV per atom in nine of ten, but about one magnetic run in fifty ended in another state."}, "notes": ["A learned potential took the relaxation's first steps, and DFT finished it. No distortion of lower symmetry was looked for, except any that an order of spins or orbitals brings, so the crystal may be unstable against one.", "The values with spin–orbit coupling rest on a further run, with no atom moved. All the others leave it out. In our tests on six compounds, our DFT code and VASP differed by 0.01 eV per atom on average in the coupling's effect on the formation energy.", "The hull is built from a list of measured and predicted phases of these elements, in the same method. Most of those were relaxed by a learned potential and then loosely by DFT, which in a few left the potential's cell as it was.", "In our tests the cohesive energies of 22 transition metals missed by 0.4 eV per atom on average, and a compound carries its elements' errors in proportion.", "The states at the Fermi level are averaged over about 0.1 eV.", "The formation energy is relative to double hcp La, fcc Pt and fcc Cu."], "structure": {"cell": {"a": 4.361, "c": 14.733}, "sites": [["La", "3a", 0, 0, 0], ["Pt", "6c", 0, 0, 0.206], ["Cu", "3b", 0, 0, 0.5]], "relaxed_in": "r²SCAN", "before_relaxation": {"source": "a calculated one from the Alexandria database", "space_group": "R-3m", "cell": {"a": 4.42, "c": 14.617}, "sites": [["La", "3a", 0, 0, 0], ["Pt", "6c", 0, 0, 0.2059], ["Cu", "3b", 0, 0, 0.5]]}}, "values": {"formation_energy_eV_per_atom": -0.798, "energy_above_hull_meV_per_atom": 101, "cohesive_energy_eV_per_atom": 5.59, "band_gap_eV": 0.0, "states_at_fermi_level_per_eV_per_atom": 0.43, "unenhanced_sommerfeld_coefficient_mJ_per_K2_per_mol_of_atoms": 1.01, "density_g_per_cm3": 12.17, "volume_Å3_per_atom": 20.22, "magnetic_order": "none", "formation_energy_with_spin_orbit_eV_per_atom": -0.764, "band_gap_with_spin_orbit_eV": 0.0, "states_at_fermi_level_with_spin_orbit_per_eV_per_atom": 0.44, "dimensions_of_bonding": 3, "is_polar": false, "nearest_neighbours_Å": {"Pt–Cu": 2.58, "La–Pt": 3.03}, "neighbours": {"La": "8 Pt (2 at 3.03 and 6 at 3.14 Å) and 6 Cu at 3.52 Å", "Pt": "3 Cu at 2.58 Å, 3 Pt at 2.77 Å and 4 La (1 at 3.03 and 3 at 3.14 Å)", "Cu": "6 Pt at 2.58 Å and 6 La at 3.52 Å [distorted icosahedron]"}, "lowest_mixture_of_other_formulas": [{"formula": "LaPt2Cu3", "space_group": "Cmmm", "share_of_atoms": 0.5, "formation_energy_eV_per_atom": -0.632, "structure_is_by_analogy": true}, {"formula": "La7Pt16", "space_group": "I-42m", "share_of_atoms": 0.383, "formation_energy_eV_per_atom": -1.148, "structure_is_by_analogy": true}, {"formula": "La3Pt4", "space_group": "R-3", "share_of_atoms": 0.117, "formation_energy_eV_per_atom": -1.23, "structure_is_from": "the Materials Project"}], "energy_above_that_mixture_meV_per_atom": 101}, "notes_on_the_results": {"notes": ["Another structure of this formula, one from Alexandria in space group R-3m too but with its atoms arranged differently, lies 75 meV per atom below the crystal. That structure has a formation energy of −0.873 eV per atom and 18.4 Å³ per atom, and is listed with 12 atoms in its primitive cell. On its own mesh of k-points, that structure's gap is zero in r²SCAN.", "No lower state came from starting with parallel or opposed spins."]}, "run_times": {"relaxation_and_ground_state": ["The learned potential PET-MAD, first guess at the structure, which DFT may not use (4 atoms): 12 s on 4 vCPUs (AMD EPYC).", "Our DFT code, r²SCAN single point, 8 runs: from 7 s (4 atoms, 448 k-points, light settings) to 34 s (8 atoms, 224 k-points, spin-polarised, light settings) on 4 vCPUs (Intel Xeon), summing to 1.8 min.", "Our DFT code, r²SCAN single point (8 atoms, 256 k-points, spin-polarised, light settings): 14 s on 16 vCPUs (Intel Xeon).", "Our DFT code, r²SCAN relaxation (4 atoms, 675 k-points, 5 steps): 13 s on 4 vCPUs (Intel Xeon).", "Our DFT code, r²SCAN relaxation (4 atoms, 2,700 k-points, 6 steps): 13 s on 16 vCPUs (Intel Xeon).", "Our DFT code, r²SCAN single point with band energies (4 atoms, 675 k-points, bands at 292 k-points): 18 s on 4 vCPUs (Intel Xeon).", "Our DFT code, r²SCAN single point with density of states (4 atoms, 2,000 k-points): 18 s on 4 vCPUs (Intel Xeon).", "Our DFT code, r²SCAN+SOC single point with density of states (4 atoms, 2,000 k-points): 20 s on 16 vCPUs (Intel Xeon).", "Together these used 24 vCPU-minutes."]}}